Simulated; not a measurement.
{"material": "amorphous SiO₂/largely crystalline HfO₂ with an oxide layer of 50% V and 50% W", "family": "dipole layers between amorphous silica and largely crystalline hafnia", "design": {"dopant": "V", "codopant": "W", "share": 50}, "added_cations_1e14_per_cm2": {"V": 3.63, "W": 3.63}, "method": "Learned potentials made this structure. NEP89 quenched the two films, and PET-MAD relaxed them, and then, with every mass set to 25 u, melted the middle of the stack at 5000 K, held it at 3200 K for 4.5 ps, cooled it to 1400 K in 9 ps and then to 100 K, and relaxed it. r²SCAN at 500 eV (PAW, Γ point, dipole correction) then relaxed it for up to 12 steps, towards 0.12 eV/Å. Atoms tagged 0 stayed where the potentials put them, and those tagged 2 moved as one body. The undoped stacks' and crystalline oxides' values were calculated beforehand in the DFT code, with the same PAW files. A threshold shift is the vacuum step of a blank, which is the same stack with a layer of HfO₂, less this stack's. Each film's order is measured by the strongest Bragg peak of its outermost 12 cations, which is 1 in a perfect crystal. With only that many atoms, even a glass has a sizeable peak by chance. They are mostly atoms that are held during the melt, so either film can be less ordered nearer the layer. A cell counts only if a chain of bonds to oxygen joins the silica to the hafnia. By our own rule, a bond is within 1.25 times the sum of two covalent radii, or 3.1 Å for Ag, Cd, Hg, Tl, Pb, Bi and Po. This test wasn't applied to the blank's cells, or to those of the check against measurements.", "check_against_measurements": "This method missed its check: for six elements, differences between mean shifts were 0.32 V off, where 0.25 was allowed and predicting no change gives 0.44. That supports a large change's direction, and not its size. The other quantities are unchecked. No measured shift was compared for V. No measured shift was compared for W.", "limits": "There is no silicon channel, gate metal or fixed charge, and the layer was put at the interface by hand. The potentials have no explicit long-range electrostatics. PET-MAD's energies favour large dipoles more than r²SCAN's do, so it probably exaggerates differences between layers. The slab's free faces can set its gap. The melt's height is fixed by an assumed volume for each oxide, which the added thickness mostly repeats.", "zero_of_the_shifts": "The blank only adds HfO₂ to HfO₂, which should shift nothing, yet its vacuum step lies 0.26 ± 0.05 V from that of the stack with no layer, for an unknown cause. So the zero of these shifts is unsure by about that much, and those from the blank were mostly more negative than the measured ones. This layer's mean shift is negative from the blank and positive from the stack with no layer, so the calculation doesn't show which way it moves a threshold.", "threshold_shift_of_all_cells_V": {"mean": -0.227, "standard_error": 0.069, "cells": 107, "mean_from_the_stack_with_no_layer": 0.031}, "r2SCAN": {"vacuum_step_hafnia_less_silica_eV": 0.069, "slab_gap_eV": 1.699, "highest_filled_state_shares": {"Si": 0.0, "O": 0.95, "Hf": 0.05, "V": 0.0, "W": 0.0}, "lowest_empty_state_shares": {"Si": 0.0, "O": 0.28, "Hf": 0.01, "V": 0.7, "W": 0.0}, "threshold_shift_V": -1.548, "largest_force_left_eV_per_angstrom": 0.085, "dopants": {"V": {"effective_coordination_number": 3.71, "oxygen_bond_angstrom": 1.71, "share_of_its_oxygens_on_Si": 0.13, "share_of_its_oxygens_on_Hf": 0.67}, "W": {"effective_coordination_number": 4.21, "oxygen_bond_angstrom": 1.822, "share_of_its_oxygens_on_Si": 0.06, "share_of_its_oxygens_on_Hf": 0.53}}, "strongest_Bragg_peak_of_the_outermost": {"Hf": 1.0, "Si": 0.63}, "fewest_bonds_to_cut_to_part_the_films": 3, "Si_O_Si_bridges": 47, "oxygens_on_one_Si": 2, "O_O_bonds": 0}, "structure_from_the_learned_potentials": {"cell_angstrom": [10.5, 10.5, 30.0], "elements": "Si O Si O O O O O O Si O O Si O O O Si O O O Si O O O Si O O O O O Si O Si Si Si Si Si Si O O O O O Si Si O O O Si O O Si O Si Si O O Si O Si O O O O Si O O O O O Si O O Hf O O O O O O O O Hf Hf O Hf O O Hf O O O O O O O O O Hf Hf Hf Hf Hf Hf Hf O Hf O O O O O Hf Hf Hf Hf O O O Hf O O O Hf O O O Hf O O O O O Hf Hf O O O O Hf O Hf O O O O O O V O O O O V O O W W O V O O O O O O O O V O O W W O", "tags": "001010011000010001111111000001010000111000110110110101100110010001101110211221221112112121212112221212111221111211212211222211222212122112121221111111111111111111111111111111", "positions_angstrom": [[4.132, 8.754, 5.764], [2.688, 8.373, 5.062], [9.616, 9.704, 11.456], [7.721, 10.191, 6.125], [8.696, 8.465, 12.314], [3.812, 10.216, 6.372], [1.936, 1.716, 5.882], [4.019, 2.93, 10.028], [4.458, 8.912, 12.053], [5.612, 3.394, 6.476], [0.353, 2.418, 7.972], [10.269, 0.332, 6.478], [8.254, 7.881, 8.299], [9.131, 2.695, 10.174], [8.756, 3.938, 7.734], [3.432, 5.638, 8.182], [9.342, 2.672, 8.565], [1.802, 1.642, 10.768], [4.035, 6.515, 16.874], [6.558, 2.07, 10.13], [3.669, 7.595, 11.469], [5.956, 4.736, 10.217], [7.681, 2.148, 12.416], [1.256, 6.409, 9.687], [0.407, 1.832, 6.434], [3.043, 1.366, 8.152], [9.001, 9.326, 8.282], [4.945, 4.82, 6.052], [0.233, 7.231, 5.383], [0.067, 8.693, 10.599], [9.237, 6.753, 5.822], [3.521, 7.694, 9.828], [8.638, 3.799, 6.107], [2.546, 6.866, 8.807], [3.883, 5.871, 6.627], [1.753, 7.31, 5.909], [0.751, 7.226, 10.985], [6.21, 2.418, 13.114], [4.043, 0.366, 10.424], [9.83, 2.774, 5.606], [2.514, 5.866, 5.732], [5.71, 3.415, 8.08], [2.641, 7.754, 14.681], [1.466, 1.069, 12.302], [7.04, 8.724, 5.906], [7.736, 5.44, 16.907], [0.121, 0.123, 12.294], [8.46, 1.379, 8.088], [5.558, 3.276, 9.647], [8.486, 0.178, 10.822], [4.424, 7.41, 6.652], [8.433, 7.006, 11.352], [5.634, 8.903, 5.102], [5.829, 5.278, 11.738], [7.97, 1.757, 10.876], [9.16, 6.843, 7.445], [8.917, 5.226, 5.394], [3.155, 1.574, 9.782], [8.063, 7.433, 9.841], [3.354, 1.25, 6.583], [6.888, 8.104, 7.427], [9.934, 6.395, 11.535], [7.098, 3.296, 5.81], [4.581, 2.198, 6.072], [8.854, 0.055, 7.238], [1.134, 6.735, 16.742], [5.277, 1.091, 12.708], [1.863, 7.658, 7.529], [7.21, 6.178, 11.951], [4.564, 6.294, 11.9], [4.214, 0.036, 12.013], [8.114, 7.74, 5.159], [9.086, 1.516, 24.884], [9.08, 10.262, 20.702], [8.116, 6.837, 19.152], [6.277, 1.513, 24.934], [9.086, 5.018, 24.881], [2.712, 8.496, 21.371], [1.347, 3.264, 23.122], [3.842, 8.514, 24.885], [0.097, 5.001, 20.963], [10.082, 0.398, 18.894], [8.921, 10.312, 17.215], [10.381, 10.262, 24.51], [4.182, 9.702, 18.724], [1.439, 5.124, 19.422], [3.837, 1.52, 24.88], [5.191, 8.498, 20.824], [7.714, 1.515, 23.411], [10.365, 4.715, 17.805], [3.878, 6.763, 22.925], [9.05, 9.56, 15.026], [9.092, 8.516, 24.884], [5.496, 4.361, 16.459], [10.391, 1.04, 16.307], [3.834, 5.018, 24.885], [6.276, 5.014, 24.935], [3.872, 3.271, 22.925], [6.791, 1.858, 19.225], [5.131, 6.764, 24.511], [9.257, 6.671, 20.835], [2.465, 5.016, 23.409], [9.434, 3.35, 20.904], [9.816, 2.783, 17.632], [3.745, 6.913, 20.787], [6.597, 3.265, 23.121], [10.384, 6.765, 24.506], [2.714, 0.926, 15.757], [9.808, 8.52, 17.632], [8.908, 3.376, 15.847], [2.453, 7.053, 19.191], [9.123, 3.263, 22.927], [9.421, 6.44, 17.421], [6.673, 8.202, 19.51], [7.714, 5.015, 23.41], [3.958, 10.206, 20.767], [9.126, 10.263, 22.927], [1.027, 5.015, 24.932], [4.398, 9.37, 16.09], [0.959, 8.544, 18.962], [1.026, 1.514, 24.938], [6.283, 8.516, 24.936], [6.6, 10.264, 23.119], [5.126, 3.265, 24.508], [1.883, 10.18, 19.894], [8.032, 1.597, 17.553], [6.602, 6.766, 23.124], [5.134, 10.263, 24.509], [1.35, 10.265, 23.122], [3.876, 10.261, 22.928], [8.504, 3.251, 19.175], [9.126, 6.766, 22.924], [9.254, 7.004, 15.242], [2.469, 8.516, 23.411], [2.463, 1.515, 23.411], [2.683, 1.578, 21.183], [8.112, 4.989, 21.324], [1.353, 6.766, 23.117], [0.08, 6.675, 19.207], [10.377, 3.263, 24.511], [5.398, 0.962, 20.335], [7.718, 8.515, 23.412], [1.033, 8.513, 24.934], [6.376, 7.975, 17.455], [2.696, 5.207, 21.086], [10.324, 8.662, 20.661], [0.042, 1.364, 21.2], [6.834, 8.102, 14.619], [1.397, 1.346, 20.09], [6.991, 10.166, 16.284], [5.24, 6.325, 19.312], [0.728, 2.968, 19.386], [5.754, 3.664, 18.98], [8.545, 8.176, 14.329], [7.641, 9.989, 19.095], [7.888, 8.456, 21.235], [3.711, 0.402, 17.426], [7.29, 4.151, 15.618], [6.441, 2.613, 14.693], [6.038, 8.85, 16.082], [7.445, 5.132, 14.244], [1.282, 3.141, 16.186], [2.775, 0.228, 12.729], [2.071, 7.45, 11.92], [3.201, 4.428, 18.36], [1.165, 2.041, 13.578], [5.637, 3.878, 12.567], [7.952, 1.564, 21.068], [1.252, 1.749, 15.385], [2.586, 1.409, 18.362], [2.129, 9.195, 17.264], [2.647, 7.594, 16.38], [4.86, 4.954, 18.079], [5.187, 1.35, 17.542]]}, "structure_after_r2SCAN": {"cell_angstrom": [10.5, 10.5, 30.0], "elements": "Si O Si O O O O O O Si O O Si O O O Si O O O Si O O O Si O O O O O Si O Si Si Si Si Si Si O O O O O Si Si O O O Si O O Si O Si Si O O Si O Si O O O O Si O O O O O Si O O Hf O O O O O O O O Hf Hf O Hf O O Hf O O O O O O O O O Hf Hf Hf Hf Hf Hf Hf O Hf O O O O O Hf Hf Hf Hf O O O Hf O O O Hf O O O Hf O O O O O Hf Hf O O O O Hf O Hf O O O O O O V O O O O V O O W W O V O O O O O O O O V O O W W O", "tags": "001010011000010001111111000001010000111000110110110101100110010001101110211221221112112121212112221212111221111211212211222211222212122112121221111111111111111111111111111111", "positions_angstrom": [[4.132, 8.754, 5.764], [2.688, 8.373, 5.062], [9.594, 9.73, 11.385], [7.721, 10.191, 6.125], [8.636, 8.509, 12.21], [3.812, 10.216, 6.372], [1.936, 1.716, 5.882], [3.998, 2.968, 10.008], [4.358, 8.968, 12.061], [5.612, 3.394, 6.476], [0.353, 2.418, 7.972], [10.269, 0.332, 6.478], [8.254, 7.881, 8.299], [9.119, 2.711, 10.172], [8.756, 3.938, 7.734], [3.432, 5.638, 8.182], [9.342, 2.672, 8.565], [1.745, 1.688, 10.672], [3.707, 6.844, 16.654], [6.546, 2.133, 10.132], [3.65, 7.624, 11.461], [5.921, 4.826, 10.151], [7.638, 2.145, 12.434], [1.247, 6.412, 9.668], [0.407, 1.832, 6.434], [3.043, 1.366, 8.152], [9.001, 9.326, 8.282], [4.945, 4.82, 6.052], [0.233, 7.231, 5.383], [0.058, 8.697, 10.562], [9.237, 6.753, 5.822], [3.514, 7.71, 9.814], [8.638, 3.799, 6.107], [2.546, 6.866, 8.807], [3.883, 5.871, 6.627], [1.753, 7.31, 5.909], [0.746, 7.235, 10.966], [6.135, 2.444, 13.074], [4.0, 0.405, 10.42], [9.83, 2.774, 5.606], [2.514, 5.866, 5.732], [5.71, 3.415, 8.08], [2.287, 8.128, 14.517], [1.384, 1.171, 12.214], [7.04, 8.724, 5.906], [7.196, 5.728, 16.848], [0.097, 0.145, 12.218], [8.46, 1.379, 8.088], [5.54, 3.333, 9.652], [8.455, 0.213, 10.779], [4.424, 7.41, 6.652], [8.445, 7.008, 11.323], [5.634, 8.903, 5.102], [5.825, 5.31, 11.706], [7.943, 1.791, 10.886], [9.16, 6.843, 7.445], [8.917, 5.226, 5.394], [3.136, 1.614, 9.766], [8.06, 7.419, 9.817], [3.354, 1.25, 6.583], [6.888, 8.104, 7.427], [9.94, 6.411, 11.529], [7.098, 3.296, 5.81], [4.581, 2.198, 6.072], [8.854, 0.055, 7.238], [0.758, 7.093, 16.546], [5.24, 1.093, 12.699], [1.863, 7.658, 7.529], [7.252, 6.144, 11.897], [4.584, 6.352, 11.885], [4.135, 0.09, 12.015], [8.114, 7.74, 5.159], [8.618, 1.927, 24.629], [8.653, 10.664, 20.467], [7.677, 7.279, 18.936], [5.81, 1.924, 24.679], [8.619, 5.429, 24.626], [2.254, 8.886, 21.095], [0.88, 3.676, 22.867], [3.375, 8.925, 24.63], [-0.344, 5.39, 20.706], [9.674, 0.828, 18.655], [8.541, 10.714, 16.978], [9.914, 10.674, 24.255], [3.849, 10.019, 18.498], [1.019, 5.517, 19.185], [3.37, 1.932, 24.625], [4.76, 8.897, 20.625], [7.247, 1.926, 23.156], [9.924, 5.126, 17.581], [3.411, 7.175, 22.67], [8.773, 9.826, 14.802], [8.625, 8.927, 24.629], [4.999, 4.547, 16.281], [10.011, 1.434, 16.055], [3.367, 5.429, 24.63], [5.808, 5.425, 24.68], [3.404, 3.682, 22.67], [6.386, 2.222, 18.984], [4.664, 7.176, 24.256], [8.824, 7.073, 20.602], [1.998, 5.427, 23.154], [8.991, 3.76, 20.668], [9.41, 3.186, 17.386], [3.324, 7.321, 20.548], [6.13, 3.676, 22.866], [9.916, 7.176, 24.251], [2.35, 1.284, 15.565], [9.399, 8.908, 17.408], [8.533, 3.881, 15.62], [2.058, 7.44, 18.913], [8.656, 3.675, 22.672], [8.918, 6.814, 17.262], [6.216, 8.644, 19.274], [7.246, 5.426, 23.155], [3.524, 10.613, 20.532], [8.658, 10.674, 22.672], [0.56, 5.426, 24.677], [4.078, 9.774, 15.84], [0.562, 8.918, 18.726], [0.559, 1.925, 24.683], [5.816, 8.927, 24.681], [6.133, 10.675, 22.864], [4.659, 3.676, 24.253], [1.464, 10.583, 19.628], [7.639, 2.017, 17.271], [6.134, 7.177, 22.869], [4.666, 10.674, 24.254], [0.883, 10.676, 22.867], [3.409, 10.673, 22.673], [8.101, 3.628, 18.926], [8.659, 7.177, 22.669], [8.779, 7.251, 15.126], [2.002, 8.927, 23.156], [1.996, 1.926, 23.156], [2.243, 1.979, 20.929], [7.672, 5.397, 21.057], [0.886, 7.178, 22.862], [-0.346, 7.072, 18.984], [9.91, 3.675, 24.256], [4.978, 1.336, 20.092], [7.251, 8.926, 23.157], [0.566, 8.924, 24.679], [6.068, 8.389, 17.18], [2.24, 5.633, 20.845], [9.893, 9.075, 20.405], [-0.378, 1.777, 20.964], [6.482, 8.508, 14.314], [0.957, 1.74, 19.84], [6.667, 10.568, 15.962], [4.84, 6.719, 19.088], [0.336, 3.353, 19.112], [5.349, 4.033, 18.81], [8.202, 8.452, 14.153], [7.222, 10.42, 18.832], [7.438, 8.886, 20.977], [3.37, 0.737, 17.217], [6.812, 4.458, 15.521], [6.225, 2.783, 14.631], [5.707, 9.251, 15.801], [6.688, 5.487, 14.174], [0.92, 3.54, 15.904], [2.702, 0.38, 12.704], [2.062, 7.438, 11.893], [2.809, 4.81, 18.177], [0.963, 2.251, 13.346], [5.582, 3.844, 12.387], [7.524, 1.963, 20.821], [0.911, 2.108, 15.172], [2.272, 1.768, 18.147], [1.78, 9.553, 17.054], [2.282, 7.926, 16.212], [4.467, 5.31, 17.881], [4.849, 1.679, 17.321]]}, "notes_on_the_results": {"note": "This is one small cell. Its step scatters from cell to cell by 0.6 to 1.2 V, depending on the layer, so only the mean of many is a prediction. A state's shares are as the DFT code divides it among the atoms, and another division would give other shares. In 26 of the 107 cells in the mean, cutting 3 bonds or fewer would part the two films. The other 81 have a mean shift of −0.27 ± 0.08 V."}, "run_times": ["melt and quench of 2 cells with the learned potential PET-MAD, 64 runs (174 atoms): 2,150 to 5,982 s each on 4 vCPUs (AMD EPYC, Intel Xeon).", "r²SCAN relaxation, 128 runs (174 atoms): 134 to 1,128 s each on 16 vCPUs (AMD EPYC, Intel Xeon).", "HSE06 single point (174 atoms): 727 s on 16 vCPUs (AMD EPYC)."]}